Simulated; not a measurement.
{"formula": "PbAuF4", "space_group": "P-1", "property": "refractive index and optical absorption", "method": {"name": "r²SCAN+rVV10 by independent particles, moved to HSE06's gap, without excitons, local fields, phonons or spin–orbit coupling", "program": "dft", "known_error": "In our tests on 54 crystals with direct gaps over 1.2 eV, it missed the refractive index measured below the gap by 3% on average, while Abbe numbers were about a quarter too high, and absorption near the edge was often only half the measured."}, "notes": ["If p, d or f levels of Pb and Au form a band edge, spin–orbit coupling mixes them, which can brighten a weak or forbidden transition, though not one that parity forbids, and can shrink the spread between polarisations.", "The onsets share the error of HSE06's gap. In our tests on 150 semiconductors to which it gave 1 to 4 eV, HSE06 missed the measured gap by 0.3 eV on average, and was up to about 1 eV too narrow in ionic ones.", "In our tests on five halides of Tl or Pb, HSE06's gap with the coupling was 0.4 to 1.0 eV narrower than the measured one.", "Coordinates of k are in the reciprocal axes of the conventional cell.", "The remaining notes are on the crystal's structure and ground state.", "In our tests on compounds of Rh, Ir, Pd, Pt or Au with oxygen or a halogen, the gap in r²SCAN+rVV10 was typically 30 to 50% narrower than HSE06's, which may itself be too wide."], "caution": "Some of these results are doubtful; see the notes after them.", "structure": {"cell": {"a": 4.395, "b": 6.888, "c": 7.069, "alpha": 68.15, "beta": 74.3, "gamma": 78.77}, "sites": [["Pb", "2i", -0.1105, 0.348, 0.3504], ["Au", "2i", 0.3403, 0.0365, 0.8655], ["F", "2i", 0.0734, 0.0763, 0.6488], ["F", "2i", 0.1207, 0.2945, 0.9167], ["F", "2i", 0.3006, 0.501, 0.3869], ["F", "2i", 0.5333, 0.7814, 0.8074]], "relaxed_in": "r²SCAN+rVV10", "starting_structure": "a calculated one from the Alexandria database"}, "values": {"refractive_index_at_long_wavelengths": 2.05, "electronic_permittivity": 4.22, "refractive_index_at_589_nm": 2.24, "refractive_index_at_589_nm_by_polarisation": {"at 44° from a": 1.83, "at 20° from b": 2.05, "at 36° from c": 2.74}, "birefringence_at_long_wavelengths": 0.578, "birefringence_at_589_nm": 0.913, "abbe_number": null, "onset_of_direct_absorption_at_1_per_μm_eV": 2.51, "onset_above_band_gap_eV": 0.0, "onset_of_direct_absorption_at_10_per_μm_eV": 2.8, "direct_absorption_at_589_nm_per_μm": 0, "efficiency_of_an_ideal_solar_cell_0.5_μm_thick_by_direct_absorption_percent": 12.2}, "ground_state": {"method": "r²SCAN+rVV10", "program": "dft", "energy_above_hull_meV_per_atom": 18, "magnetic_order": "none"}, "notes_on_the_results": {"notes": ["Every transition is moved up by 0.94 eV, which makes the least direct gap 2.51 eV, as in HSE06. That is also its band gap.", "The transition across r²SCAN+rVV10's least direct gap, at the zone-boundary point k = (0.5, 0, 0), is weak: its Kane energy 2|p|²/m is 0.51 eV, as a mean over polarisations. No transition at that point up to 3.0 eV higher has a mean Kane energy of 1 eV.", "Some polarisation reaches 1 per μm at 2.51 eV, and at 2.91 eV all of them do, a spread of 0.40 eV. The first polarisation lies at 47° from c and the last at 40° from a, 84° apart.", "Up to 10 eV, the mean ε₂, smoothed by 0.1 eV, has 5 peaks, of which the lowest in energy and the most prominent are 4.4 at 3.0 eV, 3.0 at 4.1 eV, 3.4 at 8.0 eV and 4.6 at 9.3 eV.", "The mean index rises by 0.3908 from 656 to 486 nm, for an Abbe number of 3.2, which doesn't count, since the crystal absorbs at or near those wavelengths.", "Sunlight (AM1.5G) offers 6.1 mA/cm² above the band gap of 2.51 eV, of which a film 500 nm thick on a mirror, with no reflection at its front, absorbs 6.0. With only the radiative loss of a perfect absorber with that gap, a film's efficiency would be 12.2%.", "Spin–orbit coupling, which is left out, widens the least direct gap by 0.05 eV, and may move the onsets by as much.", "The remaining notes are on the crystal's structure and ground state.", "The crystal's relaxation moved far from the starting structure.", "The crystal's strongest bonds, judged by their lengths, formed layers before its relaxation, and now form a three-dimensional network.", "Started from a learned potential's guess instead, DFT relaxes the crystal into another form, with space group P-1 and 15.81 Å³ per atom, which is 13 meV per atom lower, and which the energy above the hull doesn't count."]}, "run_times": {"this_property": ["HSE06 single point with band energies (12 atoms, 64 k-points, bands at 2 k-points): 30 s on 16 vCPUs (Intel Xeon).", "r²SCAN+rVV10 single point with independent-particle optics (12 atoms, 96 k-points, 101 bands, k·p interpolation between the k-points): 36 s on 16 vCPUs (Intel Xeon).", "r²SCAN+rVV10 single point with independent-particle optics (12 atoms, 96 k-points, 1 k-point for the optics, 19 empty bands): 7 s on 16 vCPUs (AMD EPYC).", "Together these used 19 vCPU-minutes."]}}